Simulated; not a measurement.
{"formula": "LaAu7Zn5", "space_group": "Imm2", "property": "Mössbauer parameters", "of": {"nucleus": "197Au"}, "method": {"name": "r²SCAN", "program": "dft", "known_error": "Those of linear gold(I) were 11 to 38% too small, and those of square-planar gold(III) up to 1.9 mm/s off, most of all where the measured one is near zero."}, "notes": ["Spin–orbit coupling is left out, which can move the gradients at and beside Au. In our tests it moved some heavy elements' by next to nothing, and Bi's in Bi₂Se₃ by over half.", "Where the asymmetry is near 1, the signs and Vzz's axis say little.", "The line was fitted to shifts from −1.47 to +2.45 mm/s, so one outside that range may be further off."], "values": {"sites": {"Au1": {"isomer_shift_mm_per_s": null, "quadrupole_splitting_mm_per_s": 1.13, "Vzz_1e21_V_per_m2": 10.1, "asymmetry": 0.58, "Vzz_axis": "along c (along its bonds to Au and La)"}, "Au2": {"isomer_shift_mm_per_s": null, "quadrupole_splitting_mm_per_s": 1.28, "Vzz_1e21_V_per_m2": 11.7, "asymmetry": 0.42, "Vzz_axis": "along c (along its bonds to Au and La)"}, "Au3": {"isomer_shift_mm_per_s": null, "quadrupole_splitting_mm_per_s": -0.8, "Vzz_1e21_V_per_m2": -6.79, "asymmetry": 0.85, "Vzz_axis": "along b"}, "Au4": {"isomer_shift_mm_per_s": null, "quadrupole_splitting_mm_per_s": -1.33, "Vzz_1e21_V_per_m2": -12.4, "asymmetry": 0.3, "Vzz_axis": "at 31° to its shortest bond (to Zn)"}, "Au5": {"isomer_shift_mm_per_s": null, "quadrupole_splitting_mm_per_s": -0.68, "Vzz_1e21_V_per_m2": -6.02, "asymmetry": 0.66, "Vzz_axis": "towards a neighbouring Au"}}}, "structure": {"cell": {"a": 5.25, "b": 9.462, "c": 9.146}, "sites": [["La", "2a", 0, 0, 0], ["Au", "2a", 0, 0, 0.3362], ["Au", "2a", 0, 0, 0.6553], ["Au", "2b", 0, 0.5, 0.2797], ["Au", "4d", 0, 0.3023, 0.521], ["Au", "4d", 0, 0.3436, 0.0028], ["Zn", "2b", 0, 0.5, 0.7442], ["Zn", "8e", 0.247, 0.2496, 0.2634]], "relaxed_in": "r²SCAN", "starting_structure": "a calculated one from the Alexandria database"}, "ground_state": {"method": "r²SCAN", "program": "dft", "energy_above_hull_meV_per_atom": 20, "magnetic_order": "none"}, "notes_on_the_results": {"notes": ["The parameters are for atoms at rest. Velocities are for the γ ray of 77.3 keV. The splitting has the sign of eQVzz, for the ground level's tabulated quadrupole moment Q of +547 mb (Stone, IAEA, INDC(NDS)-0833, 2021). A site's number counts its element's sites in the structure's order.", "At Au1 the isomer shift comes out as +3.42 mm/s.", "At Au2 the isomer shift comes out as +1.67 mm/s.", "At Au3 the isomer shift comes out as +1.93 mm/s.", "At Au4 the isomer shift comes out as +2.97 mm/s.", "At Au5 the isomer shift comes out as +1.90 mm/s.", "By Löwdin's projections in the DFT code, Au1's d orbitals hold 9.75 electrons, and dxy + dx²−y² − (dxz + dyz)/2 − dz² is +0.02, with z along the axis of Vzz; Au2's d orbitals hold 9.77 electrons, and dxy + dx²−y² − (dxz + dyz)/2 − dz² is +0.03, with z along the axis of Vzz; Au4's d orbitals hold 9.73 electrons, and dxy + dx²−y² − (dxz + dyz)/2 − dz² is +0.01, with z along the axis of Vzz. These counts move charge from anions to cations, so they compare only between sites with like neighbours, and to about 0.03 electron. A positive imbalance makes Vzz more positive, but uneven p orbitals, which aren't counted, often outweigh it.", "The isomer shift is against a source in Pt, from the density at the nucleus by a straight line that is fitted to the measured shifts of 12 sites. It misses those by nearly a fifth of their range, so the shift isn't given as a value."]}, "run_times": {"this_property": ["r²SCAN single point with electric field gradients (13 atoms, 864 k-points): 1.9 min on 4 vCPUs (Intel Xeon).", "r²SCAN single point with electric field gradients on a coarser k-mesh as a check (13 atoms, 384 k-points): 59 s on 4 vCPUs (Intel Xeon).", "r²SCAN single point (13 atoms, 384 k-points): 23 s on 16 vCPUs (AMD EPYC).", "Together these used 18 vCPU-minutes."]}}